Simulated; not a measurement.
{"formula": "Sr4ZnGa2", "space_group": "I4/mmm", "property": "relaxed structure and formation energy", "method": {"name": "r²SCAN", "program": "dft", "known_error": "On alloys and other crystals with few anions or none in our tests, it missed measured formation enthalpies by 0.05 eV per atom and volumes by 1.5% on average. Its competing phases and elements may have used any of our builds. Put on one zero, their energies agreed within 0.13 meV per atom in nine of ten, but about one magnetic run in fifty ended in another state."}, "notes": ["A learned potential took the relaxation's first steps, and DFT finished it. No distortion of lower symmetry was looked for, except any that an order of spins or orbitals brings, so the crystal may be unstable against one.", "The hull is built from a list of measured and predicted phases of these elements, in the same method. Most of those were relaxed by a learned potential and then loosely by DFT, which in a few left the potential's cell as it was.", "The states at the Fermi level are averaged over about 0.1 eV.", "The formation energy is relative to fcc Sr (ferromagnetic in r²SCAN, unlike the real metal; the moments lower that metal by about 8 meV per Sr atom), hcp Zn and α-Ga.", "Our list of phases has no other structure of this formula, so none was compared."], "caution": "Some of these results are doubtful; see the notes after them.", "values": {"formation_energy_eV_per_atom": -0.267, "energy_above_hull_meV_per_atom": 86, "cohesive_energy_eV_per_atom": 2.31, "band_gap_eV": 0.0, "states_at_fermi_level_per_eV_per_atom": 0.57, "unenhanced_sommerfeld_coefficient_mJ_per_K2_per_mol_of_atoms": 1.35, "density_g_per_cm3": 3.94, "volume_Å3_per_atom": 33.42, "magnetic_order": "antiferromagnetic", "kind_of_order_is_decided_in_this_method": true, "net_moment_μB_per_formula_unit": 0.0, "dimensions_of_bonding": 3, "is_polar": false, "nearest_neighbours_Å": {"Sr–Ga": 3.36, "Sr–Zn": 3.36}, "neighbours": {"Sr": "2 Zn at 3.36 Å, 4 Ga at 3.36 Å and 6 Sr (2 at 3.86 and 4 at 3.89 Å)", "Zn": "8 Sr at 3.36 Å [cube]", "Ga": "8 Sr at 3.36 Å"}, "shortest_distances_of_other_pairs_Å": {"Ga–Ga": 3.86, "Zn–Ga": 3.89}, "lowest_mixture_of_other_formulas": [{"formula": "Sr8Ga7", "space_group": "P2_13", "share_of_atoms": 0.612, "formation_energy_eV_per_atom": -0.481, "structure_is_from": "the Materials Project"}, {"formula": "SrZn", "space_group": "Pnma", "share_of_atoms": 0.286, "formation_energy_eV_per_atom": -0.201, "structure_is_from": "the Materials Project"}, {"formula": "Sr", "share_of_atoms": 0.102}], "energy_above_that_mixture_meV_per_atom": 86}, "structure": {"cell": {"a": 7.789, "c": 7.713}, "sites": [["Sr", "8f", 0.25, 0.25, 0.25], ["Zn", "2a", 0, 0, 0], ["Ga", "4c", 0, 0.5, 0]], "relaxed_in": "r²SCAN", "before_relaxation": {"source": "a calculated one from the Alexandria database", "space_group": "I4/mmm", "cell": {"a": 7.881, "c": 7.645}, "sites": [["Sr", "8f", 0.25, 0.25, 0.25], ["Zn", "2a", 0, 0, 0], ["Ga", "4c", 0, 0.5, 0]]}}, "notes_on_the_results": {"notes": ["Only some starts reach its moments, and DFT often gives such a metal moments that the real one lacks, so this one's may not be real."]}, "run_times": {"relaxation_and_ground_state": ["The learned potential PET-MAD, first guess at the structure, which DFT may not use (7 atoms): 10 s on 4 vCPUs (Intel Xeon).", "r²SCAN single point, 8 runs: from 8 s (7 atoms, 192 k-points, light settings) to 43 s (7 atoms, 8×8×8 k-mesh, spin-polarised) on 4 vCPUs (AMD EPYC), summing to 2.7 min.", "r²SCAN single point, 2 runs (14 atoms, spin-polarised): 15 s (108 k-points, light settings) and 17 s (200 k-points) on 16 vCPUs (AMD EPYC).", "r²SCAN relaxation, 2 runs (spin-polarised, 4 steps): 17 s (7 atoms, 192 k-points) and 20 s (14 atoms, 5×5×5 k-mesh) on 16 vCPUs (AMD EPYC).", "r²SCAN single point with band energies (14 atoms, 200 k-points, bands at 58 k-points, spin-polarised): 33 s on 16 vCPUs (AMD EPYC).", "Together these used 39 vCPU-minutes."]}}